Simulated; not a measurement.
{"formula": "Pa2Pt4BeSi3", "space_group": "P-4m2", "property": "plasma frequency and Fermi velocity", "method": {"name": "r²SCAN", "program": "The DFT code and BoltzTraP2 26.3.1", "known_error": "In our tests on 28 metals, its plasma frequencies missed the measured ones by 13% in the median and were mostly too high, most of all in the magnets Fe and FeSn, at 1.7 and 2.6 times the measured."}, "notes": ["BoltzTraP2 interpolated the bands from 312 irreducible k-points. The sums over the Fermi surface are at 300 K, without spin–orbit coupling. The plasma frequency is Drude's, unscreened. All electrons are taken to have one mean free path λ, which isn't calculated. Correlations that make electrons heavier are left out.", "In reality an actinide's 5f bands are much changed by spin–orbit coupling and by correlation, which are left out, so these figures are only a rough guide wherever those bands reach the Fermi level.", "The remaining notes are on the crystal's structure and ground state.", "Few compounds of Pa have been made, so a missing competing phase is likelier than usual.", "DFT can miss strong correlation in the 5f bands of protactinium, so the real states at the Fermi level may be quite different."], "values": {"plasma_frequency_eV": 2.74, "rms_fermi_velocity_1e5_m_per_s": 3.2, "resistivity_times_mean_free_path_1e-16_ohm_m2": 21.6, "lowest_plasma_frequency_eV": 1.73, "highest_plasma_frequency_eV": 3.12, "resistivity_times_mean_free_path_along_best_axis_1e-16_ohm_m2": 16.6, "resistivity_times_mean_free_path_along_worst_axis_1e-16_ohm_m2": 54.3}, "structure": {"cell": {"a": 4.149, "c": 9.742}, "sites": [["Pa", "2g", 0, 0.5, 0.2598], ["Pt", "1a", 0, 0, 0], ["Pt", "1b", 0.5, 0.5, 0], ["Pt", "2g", 0, 0.5, 0.6244], ["Be", "1c", 0.5, 0.5, 0.5], ["Si", "1d", 0, 0, 0.5], ["Si", "2g", 0, 0.5, 0.8652]], "relaxed_in": "r²SCAN", "starting_structure": "a calculated one from the Alexandria database"}, "ground_state": {"method": "r²SCAN", "program": "dft", "energy_above_hull_meV_per_atom": 0, "magnetic_order": "none"}, "notes_on_the_results": {"notes": ["The plasma frequency is 3.12 eV in the ab plane and 1.73 along c, with a root mean square of 2.74. On their own k-mesh, these sums have 0.47 states per eV and atom at the Fermi level.", "The resistivity times λ is 16.6 × 10⁻¹⁶ Ω m² in the ab plane and 54.3 along c, with a harmonic mean of 21.6."]}, "run_times": {"this_property": ["r²SCAN single point with band energies (10 atoms, 256 k-points, bands at 56 k-points): 19 s on 4 vCPUs (Intel Xeon).", "r²SCAN single point with band energies, 4 runs (10 atoms, 256 k-points): from 18 s (bands at 126 k-points) to 32 s (bands at 320 k-points) on 16 vCPUs (Intel Xeon), summing to 1.7 min.", "BoltzTraP2, band interpolation and Boltzmann transport, 3 runs (10 atoms, 5 bands): from 3 s (312 irreducible k-points) to 4 s (126 irreducible k-points) on 4 vCPUs (AMD EPYC), summing to 11 s.", "Together these used 30 vCPU-minutes."]}}